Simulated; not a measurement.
{"formula": "MgWO4", "space_group": "P2/c", "property": "core-level shift in X-ray photoemission", "of": {"line": "Mg 2p", "reference": "magnesium, in space group 194"}, "method": {"name": "r²SCAN without spin–orbit coupling, with a core electron taken out of one atom in a supercell of 48 atoms, and the valence electrons relaxed (ΔSCF). Our own script subtracts the reference crystal's result", "program": "VASP 6.6.1, with our DFT code and pydefect 0.10.1 for a charged supercell's images", "known_error": "In our tests on 16 lines of oxides with a gap, 11 shifts were 0.4 to 1.5 eV above the measured ones, by 1.1 on average, and the others, which were Ti's and those of the narrow-gap Bi₂O₂Se, were up to 0.8 below them."}, "notes": ["The hole leaves the supercell charged. The screening part includes a correction of +0.63 eV for its periodic images, with the electrons' permittivity of 3.7 to 4.6 that our DFT code gives in r²SCAN.", "Where Mg is bonded to oxygen or fluorine, as here, its line is less sure than usual. In our tests on oxides, a second code's shifts differed from VASP's by 0.3 to 0.5 eV.", "Counted from the valence band's top, as the known error's measurements of such crystals are too, a shift tells as much of that top as of the atom's charge. Counted from the Fermi level, as most spectra are, the line would lie higher by up to that top's real distance from the conduction band. The top is r²SCAN's, whose error differs between kinds of state, so a small shift between two crystals with unlike tops may be the functional's.", "A positive shift is a higher binding energy than the reference's. The initial-state part is from the level's depth in the ground state, and the screening part is positive where the hole is screened less well than in the reference. Satellites, vibrations and surfaces are left out.", "The level's depth is from the crystal's own cell, and the screening part from two runs of the supercell with the same settings, with the hole and without. There the hole's atom is a species of its own, and the others may have softer PAW files.", "The reference was calculated at its measured structure.", "The remaining notes are on the crystal's structure and ground state.", "In a wide-gap oxide of Ti, V, Nb, Ta, Mo or W, the gap in r²SCAN is typically 0 to 15% below the measured edge of absorption, by our tests."], "caution": "The crystal's structure or ground state is in some doubt; see the notes after the results.", "values": {"binding_energy_from_the_valence_band_top_eV": 47.83, "binding_energy_shift_eV": -1.67, "initial_state_part_eV": -3.84, "screening_part_eV": 2.17, "counted_from": "the valence band's top", "reference_counted_from": "the Fermi level"}, "structure": {"cell": {"a": 4.685, "b": 5.687, "c": 4.923, "beta": 90.5}, "sites": [["Mg", "2e", 0, 0.1712, 0.25], ["W", "2f", 0.5, 0.6827, 0.25], ["O", "4g", 0.243, 0.1229, 0.5995], ["O", "4g", 0.284, 0.3925, 0.0634]], "relaxed_in": "r²SCAN", "starting_structure": "a measured one from the Crystallography Open Database"}, "ground_state": {"method": "r²SCAN", "program": "our DFT code", "energy_above_hull_meV_per_atom": 0, "magnetic_order": "none"}, "notes_on_the_results": {"notes": ["The remaining notes are on the crystal's structure and ground state.", "Only estimates put some other structures of this formula higher, so one may still be lower. They rest partly on a stored DFT result in our DFT code's r²SCAN, and partly on a structure that a learned potential relaxed, and DFT didn't."]}, "run_times": {"this_property": ["Our DFT code, r²SCAN DFPT permittivity and Born charges with their ground state (12 atoms, 72 k-points, 288-point k-mesh for the field's response in a reduced basis): 76 s on 16 vCPUs (Intel Xeon).", "pydefect, image-charge correction: 2 s on 4 vCPUs (AMD EPYC).", "Its runs, timed or not, include those on its reference."]}}